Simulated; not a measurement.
{"formula": "Sr3LaAl3TaO12", "space_group": "Amm2", "property": "phonon spectrum", "method": {"name": "harmonic phonons by finite displacements in r²SCAN", "program": "Our DFT code for the forces and phonopy 4.13 for the interpolation, with our own scripts for the force constants and sums", "known_error": "In our tests of r²SCAN, 11 of 136 crystals with a measured structure had an imaginary mode, and in 7 crystals whose lowest mode was at 20i to 73i cm⁻¹, VASP's lay within 9 cm⁻¹ of it."}, "notes": ["The force constants are from frozen waves at 6 distinct wavevectors, on a superlattice that is at least 7 Å across.", "The electrons are smeared by 0.15 eV, which weakens any anomaly that comes from the Fermi surface.", "The zone's boundary is listed only where a wave doubles the cell.", "The k-points can move a metal's low modes far: in our tests a denser mesh raised one by half in one metal, and made a large imaginary one real in another.", "The spectrum is that of this magnetic state, and weak moments that the real metal lacks could hide an instability.", "The dispersion's lines are in the reciprocal axes of the conventional cell, and run from Γ up to the wave that doubles the primitive cell. A point with * is interpolated, which is least sure for the lowest branches, and can make a real mode imaginary. On a superlattice under 10 Å across, a low mode with * can be off by half or more, as one was in our test of HfVGe.", "A negative frequency is an imaginary one.", "Wavevectors q are in the reciprocal axes of the conventional cell.", "The values leave out spin–orbit coupling.", "The remaining notes are on the crystal's structure and ground state.", "Without a U, r²SCAN can turn an insulating oxide or halide with moments into a metal.", "r²SCAN can give a metal moments that are too large, or that the real one lacks, and can choose the wrong order."], "caution": "Some of these results are doubtful; see the notes after them.", "structure": {"cell": {"a": 3.886, "b": 10.851, "c": 10.89}, "sites": [["Sr", "2a", 0, 0, 0], ["Sr", "4d", 0, 0.2394, 0.2357], ["La", "2a", 0, 0, 0.4726], ["Al", "2b", 0.5, 0, 0.234], ["Al", "4e", 0.5, 0.2496, 0.9874], ["Ta", "2b", 0.5, 0, 0.7397], ["O", "2a", 0, 0, 0.2405], ["O", "2a", 0, 0, 0.7337], ["O", "4d", 0, 0.2445, 0.4859], ["O", "4e", 0.5, 0.1212, 0.3645], ["O", "4e", 0.5, 0.1243, 0.6076], ["O", "4e", 0.5, 0.1258, 0.1119], ["O", "4e", 0.5, 0.1282, 0.8633]], "relaxed_in": "r²SCAN", "starting_structure": "a calculated one from the Materials Project"}, "values": {"has_imaginary_modes": true, "most_imaginary_frequency_cm-1": -88, "most_imaginary_at": "q = (1/2, 0, 0)", "highest_frequency_cm-1": 982, "optical_frequencies_at_gamma_cm-1": [85, 96, 112, 113, 114, 119, 122, 124, 127, 130, 144, 153, 173, 181, 190, 192, 198, 248, 253, 260, 285, 288, 295, 297, 309, 330, 336, 337, 339, 343, 344, 344, 345, 354, 354, 355, 367, 387, 395, 401, 442, 444, 452, 499, 517, 523, 532, 552, 566, 579, 586, 599, 668, 679, 716, 722, 852], "frequencies_at_zone_boundary_cm-1": {"q = (1/2, 0, 0)": [-88, -85, 86, 87, 103, 109, 113, 115, 121, 126, 138, 142, 142, 147, 150, 151, 156, 173, 175, 245, 253, 255, 268, 273, 296, 307, 308, 315, 324, 327, 348, 356, 360, 362, 366, 367, 369, 379, 382, 404, 408, 415, 455, 457, 467, 472, 473, 475, 493, 494, 506, 515, 568, 576, 646, 657, 667, 749, 768, 976], "q = (1/2, 1/2, 1/2)": [-85, 89, 103, 106, 109, 121, 123, 128, 132, 132, 140, 144, 148, 150, 153, 164, 175, 180, 183, 198, 222, 236, 258, 260, 270, 280, 285, 303, 312, 327, 329, 361, 363, 364, 376, 377, 384, 402, 406, 423, 427, 440, 440, 445, 454, 466, 467, 476, 479, 486, 490, 496, 563, 575, 631, 660, 719, 735, 759, 979], "q = (0, 1/2, 1/2)": [72, 76, 85, 87, 96, 102, 111, 114, 116, 124, 125, 131, 141, 146, 172, 182, 190, 199, 205, 215, 225, 264, 266, 278, 279, 286, 291, 297, 310, 312, 320, 323, 335, 340, 340, 343, 352, 364, 370, 387, 393, 398, 415, 424, 438, 469, 487, 500, 524, 539, 550, 552, 563, 589, 595, 668, 677, 716, 724, 858], "q = (0, 0, 1)": [81, 86, 86, 92, 95, 105, 106, 107, 107, 115, 124, 148, 158, 162, 168, 173, 216, 219, 222, 223, 237, 239, 256, 259, 263, 264, 294, 296, 302, 306, 326, 329, 332, 332, 334, 370, 371, 373, 388, 393, 394, 406, 407, 414, 437, 451, 473, 513, 541, 544, 547, 548, 552, 555, 617, 666, 674, 715, 726, 865], "q = (1/2, 0, 1)": [87, 102, 107, 116, 119, 119, 127, 131, 131, 137, 141, 144, 144, 150, 152, 156, 168, 177, 184, 198, 206, 235, 238, 246, 251, 252, 306, 307, 307, 312, 342, 354, 368, 383, 385, 392, 412, 415, 418, 422, 425, 434, 435, 446, 451, 454, 459, 464, 472, 480, 496, 499, 535, 538, 659, 703, 717, 725, 747, 982]}, "dispersion_cm-1": {"(ζ, 0, 0)": {"ζ = 0": [0, 0, 0, 85, 96, 112, 113, 114, 119, 122, 124, 127, 130, 144, 153, 173, 181, 190, 192, 198, 248, 253, 260, 285, 288, 295, 297, 309, 330, 336, 337, 339, 343, 344, 345, 345, 354, 354, 355, 367, 387, 395, 401, 442, 444, 452, 499, 517, 523, 532, 551, 566, 579, 586, 599, 668, 679, 716, 722, 852], "ζ = 1/4*": [78, 82, 86, 101, 106, 113, 114, 120, 125, 126, 128, 133, 143, 150, 151, 167, 171, 208, 216, 218, 229, 237, 241, 255, 277, 281, 292, 311, 317, 327, 332, 332, 346, 349, 357, 360, 385, 386, 393, 395, 419, 422, 426, 443, 456, 458, 461, 484, 505, 511, 529, 537, 577, 584, 633, 664, 672, 736, 758, 899], "ζ = 1/2": [-88, -85, 86, 87, 103, 109, 113, 115, 121, 126, 138, 142, 142, 147, 150, 151, 156, 173, 175, 245, 253, 255, 268, 273, 296, 307, 308, 315, 324, 327, 348, 356, 360, 362, 366, 367, 369, 379, 382, 404, 408, 415, 455, 457, 467, 472, 473, 475, 493, 494, 506, 515, 568, 576, 646, 657, 667, 749, 768, 976]}, "(0, ζ, 0)": {"ζ = 0": [0, 0, 0, 85, 96, 112, 113, 114, 119, 122, 124, 127, 130, 144, 153, 173, 181, 190, 192, 198, 248, 253, 260, 285, 288, 295, 297, 309, 330, 336, 337, 339, 343, 344, 345, 345, 354, 354, 355, 367, 387, 395, 401, 442, 444, 452, 499, 517, 523, 532, 551, 566, 579, 586, 599, 668, 679, 716, 722, 852], "ζ = 1/2*": [52, 61, 85, 96, 96, 102, 107, 113, 115, 123, 124, 131, 144, 154, 157, 168, 187, 199, 207, 223, 247, 252, 257, 270, 279, 288, 296, 299, 302, 315, 323, 330, 333, 333, 346, 347, 366, 369, 375, 387, 388, 397, 400, 428, 442, 472, 477, 504, 528, 538, 552, 552, 562, 578, 606, 669, 672, 715, 724, 858], "ζ = 1": [81, 86, 86, 92, 95, 105, 106, 107, 107, 115, 124, 148, 158, 162, 168, 173, 216, 219, 222, 223, 237, 239, 256, 259, 263, 264, 294, 296, 302, 306, 326, 329, 332, 332, 334, 370, 371, 373, 388, 393, 394, 406, 407, 414, 437, 451, 473, 513, 541, 544, 547, 548, 552, 555, 617, 666, 674, 715, 726, 865]}, "(0, 0, ζ)": {"ζ = 0": [0, 0, 0, 85, 96, 112, 113, 114, 119, 122, 124, 127, 130, 144, 153, 173, 181, 190, 192, 198, 248, 253, 260, 285, 288, 295, 297, 309, 330, 336, 337, 339, 343, 344, 345, 345, 354, 354, 355, 367, 387, 395, 401, 442, 444, 452, 499, 517, 523, 532, 551, 566, 579, 586, 599, 668, 679, 716, 722, 852], "ζ = 1/2*": [56, 61, 90, 92, 96, 108, 110, 110, 111, 117, 123, 131, 151, 159, 164, 165, 188, 193, 207, 228, 244, 252, 257, 274, 281, 289, 298, 300, 304, 315, 320, 327, 335, 337, 343, 347, 367, 369, 381, 381, 387, 396, 401, 430, 439, 473, 482, 503, 531, 538, 552, 558, 562, 574, 608, 664, 680, 715, 725, 859], "ζ = 1": [81, 86, 86, 92, 95, 105, 106, 107, 107, 115, 124, 148, 158, 162, 168, 173, 216, 219, 222, 223, 237, 239, 256, 259, 263, 264, 294, 296, 302, 306, 326, 329, 332, 332, 334, 370, 371, 373, 388, 393, 394, 406, 407, 414, 437, 451, 473, 513, 541, 544, 547, 548, 552, 555, 617, 666, 674, 715, 726, 865]}}, "density_of_states": {"bin_width_cm-1": 50, "percent_of_modes": [0, 6, 16, 8, 7, 9, 8, 12, 8, 8, 5, 3, 2, 3, 3, 1, 0, 1, 0, 0], "percent_imaginary": 0.4}, "mean_frequency_cm-1": null, "zero_point_energy_meV_per_atom": null, "vibrational_entropy_J_per_K_mol_atoms": null, "isochoric_heat_capacity_J_per_K_mol_atoms": null}, "ground_state": {"method": "r²SCAN", "program": "our DFT code", "energy_above_hull_meV_per_atom": 55, "magnetic_order": "ferromagnetic", "kind_of_order_is_decided_in_this_method": false}, "notes_on_the_results": {"notes": ["The imaginary modes weren't calculated again with more k-points, although too few can make one where the bands are steep.", "There are imaginary modes at 2 of the 6 wavevectors that were calculated. The lowest calculated mode is 88i cm⁻¹ at q = (1/2, 0, 0). It has 99% of its kinetic energy on O. O moves furthest. So in r²SCAN the crystal would distort at 0 K, but that functional can invent such a mode in a magnetic metal. In our test it gave a stable ferromagnet (hcp Co) a mode of about 250i cm⁻¹ in two codes, where PBEsol has a real one at 266 cm⁻¹.", "The sums over the modes don't count as values, since they need every mode to be real. With every imaginary mode, which is 0.4% of all, taken as a real one of the same size, the sums over the zone give a mean frequency of 338 cm⁻¹, a zero-point energy of 62.8 meV per atom, and at 298 K an entropy of 20.5 and a heat capacity of 19.6 J/(K·mol of atoms). The lowest gap in the spectrum runs from 768 to 852 cm⁻¹.", "It's calculated as a metal, without LO–TO splitting, so if the real crystal has a gap, the top of each band of modes may be too low.", "The forces are those of its calculated ferromagnetic order at 0 K.", "The remaining notes are on the crystal's structure and ground state.", "Another structure of this formula, one from the Materials Project in space group Cmmm, lies 14 meV per atom below the crystal.", "The magnetic order is undecided, since the lowest states are too close to rank with confidence.", "The ground state's Fermi level lies about 0.4 eV below a gap of about 3.2 eV, with 1 hole between them for every 20 atoms. A functional without exact exchange, or a high symmetry, can spread out a carrier that the real crystal traps."]}, "run_times": {"this_property": ["Our DFT code, r²SCAN single point, 172 runs (spin-polarised): from 21 s (20 atoms, 192 k-points) to 4.2 min (40 atoms, 96 k-points) on 16 vCPUs, summing to 3.5 h.", "phonopy, phonon spectrum and thermal properties from given force constants (20 atoms): 2 s on 4 vCPUs (AMD EPYC).", "phonopy, phonon density of states from given force constants (20 atoms): 2 s on 4 vCPUs (AMD EPYC).", "phonopy, phonon dispersion from given force constants (20 atoms): 2 s on 4 vCPUs (Intel Xeon).", "Together these used 56 vCPU-hours."]}}